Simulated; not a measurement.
{"property": "capture of carriers at a defect's level", "host": "crystalline InGaZnO₄, with Ga and Zn ordered in rows", "formula": "InGaZnO4", "space_group": "P2/m", "defect": "Tc on a site of Ga", "symbol": "Tc_Ga", "level": "(+3/+2)", "series": ["Capture at the levels of Tc_Ga in crystalline InGaZnO₄, with Ga and Zn ordered in rows", "Capture at the (+3/+2) level of Tc_Ga in crystalline InGaZnO₄, with Ga and Zn ordered in rows, alone and with a neighbouring defect", "Capture at the (+3/+2) level of defects on a site of Ga in crystalline InGaZnO₄, with Ga and Zn ordered in rows", "Capture at the (+3/+2) level of Tc on a cation's site, in several hosts"], "method": "Every value is calculated by DFT, and not measured, in our plane-wave PAW DFT code. Each is under its method's name: the screened hybrid HSE06; DD-r²SCAN, which is r²SCAN with a share of 1/ε∞ = 0.247 of unscreened exact exchange; the middle-range hybrid HISS; or plain r²SCAN, whose gap is too narrow. The cell has 168 sites, on r²SCAN's lattice, with one mean-value k-point and smooth cutoffs centred on 510 eV (HSE06 and HISS) and 540 eV (DD-r²SCAN and r²SCAN). Each charge's start came from a search of many sites, shapes and spins in r²SCAN and HSE06. HSE06 relaxed those starts. To find two states that a downhill path joins, one charge's structure is then given the other charge and relaxed. Each method relaxed both states at those spins, and followed each along the line through the minima, with closed shells kept unpolarised. Lower electronic states were searched for at both minima's structures, and not at the other points. The points take a looser SCF tolerance than the default, which moved a test's energy by under 0.2 meV. Where the carrier leaves its orbital on the defect, the difference of the two curves is extended as a straight line. Levels have Kumagai and Oba's correction (Phys. Rev. B 89, 195205), and count from that method's own band edges. The ions beyond the cell are added, as a second vibration that a point charge displaces, to the relaxation energies, Huang–Rhys factors, light, barriers and cross-sections. Cross-sections follow Alkauskas, Yan and Van de Walle (Phys. Rev. B 90, 075202), on each method's anharmonic curves. All take HSE06's electron–phonon coupling with the bands within 26 meV of the edge, uncorrected for the cell's charge, and a point charge's Sommerfeld factor at HSE06's harmonic mean mass. That analysis is by our own code. There is no spin–orbit coupling, dispersion term, vibrational entropy or narrowing of the gap by vibrations.", "lab_check": {"result": "This kind missed most of the marks that were set before it was compared with measurements. Only its levels passed. The figures are HSE06's, mostly for Si, Ge and GaN, and no gate oxide or silicon nitride was checked.", "levels": "Passed in HSE06 and DD-r²SCAN, and missed in the other two. 55 of 57 were found, and missed by 0.13 eV on average (10% of the gap), and by up to 0.67. DD-r²SCAN's missed by 0.13, HISS's by 0.18 and r²SCAN's by 0.28. Differences within a host missed by 0.14 eV, which is 90% of their mean size, though those over 0.2 eV had the right sign in 93% of pairs. The only three in oxides (Ga₂O₃ and ZnO) were all about 0.4 eV too shallow (34 to 71% of their depth). HSE06's gaps of GaN and AlN are 8% too narrow, and the other hybrids' 5 to 16% too wide. Oxides' gaps may be further off.", "relaxation_energies": "Missed. 20 were too large by 0.17 eV on average (53% of the measured mean), as an offset and not a factor, and the other hybrids' were larger still. In GaN about 0.07 eV of that comes from how the measured ones are defined. Changes within a host were good to 28%, and those over 0.1 eV had the right sign in 96% of pairs. Ten phonon energies were 37% too low, largely as they leave out the ions beyond the cell.", "light": "Missed. All 16 energies were too low, by 0.45 eV on average (17%; DD-r²SCAN's missed by 12% and HISS's by 11%) and by up to 1.3 in ZnO, though changes over 0.2 eV within a host all had the right sign. Ten widths in GaN were within 11% on average, but their order was unreliable.", "cross_sections": "Missed badly. 30 of 44 got a value. The 16 that release under three times their relaxation energy were off by a median factor of 10, and by up to 10⁵. The other 14 were off by a median factor of about 6,000, and by up to 10¹⁰ or more, nearly all too low, as were all 7 at attractive centres.", "barriers": "Missed. The cross-sections' own had a value for only 11, which missed by 0.02 eV on average, or as much as their size. Of the 16 classical barriers on the curves, 8 were under 0.1 eV, and the rest were 0.12 to 2.3 eV. So a high barrier or a small cross-section here doesn't show that the real capture is slow."}, "known_error": "A random sample, of 69 levels of 25 defects, was repeated in HSE06 in a cell about twice as large, at one k-point. In gaps over 2 eV the levels moved by 0.3% of the gap on average, the relaxation energies by 1.5% of their mean and the barriers by 5% of theirs. In narrower gaps those were 1.3%, 7% and 27%, the last mostly in a few cases. Cross-sections typically moved under twofold, but at worst by over 10⁵ (in Ge). By the later, fuller set of those repeats, about one in nine distances between the minima, and one in seven Huang–Rhys factors, moved by 10% or more. Searching 26 crossings in all coordinates changed their barriers by about 20% of their mean, and lowered 5 by over 0.1 eV. In a small cell, VASP's HSE06 repeated 172 sums of the two relaxation energies to 0.3% of their mean in the wider gaps, and to 0.5% in the narrower. In one more it ended in another electronic state, and was 55% higher. A barrier that rests on an extended curve is rough. Searching 47 defects again, with three times the random moves, found a state that was over 0.1 eV lower at 5 of their 154 stable charges (3%), all in oxides.", "definitions": "Q is the mass-weighted distance along the straight line from the higher charge's minimum (x = 0) to the lower's (x = 1). A charge's relaxation energy is its energy at the other's structure above its own minimum. Its phonon energy is from the cell's curvature along Q about that minimum, and its Huang–Rhys factor counts the phonons in its relaxation. A barrier on the curves is the least classical energy at which the two states meet, with the carrier at its band's edge. Tunnelling or a crossing off the line can make a real activation energy far lower, and a repulsive centre's field adds to it. Marcus's is (released − λ)²/4λ, for the mean relaxation energy λ, where the two are within twofold. A capture is inverted if it releases more than the final charge's relaxation energy. Light's energies are vertical ones, between the level and that band's edge. They're given where they lie in the gap and both charges keep the carrier on the defect, and don't show that it glows. A width is at half height, for a Gaussian. It takes one vibration along the line for all those in the cell, and so is narrower than they would give wherever soft and stiff ones both take part. A cross-section is for direct capture by many phonons alone, into one final structure, and is the coefficient over √(3kT/m), with the density-of-states mass. It leaves out capture through excited or hydrogen-like states, other vibrations, Auger capture and light, so a real one can be far larger. The carrier is taken to be in its band, though many oxides trap holes by themselves. A host's atom between the sites, with an empty site beside it, has sometimes just swung aside by about 1 Å, with its bonds whole. A small v is a vacancy.", "notes_with_values_in_HSE06_unless_they_name_another_method": ["Some of these results are doubtful; see the notes after them."], "band_gap_eV": {"HSE06": 3.02, "DD-r²SCAN": 4.08, "HISS": 4.04, "r²SCAN": 1.79}, "level_above_valence_band_eV": {"HSE06": 0.37, "DD-r²SCAN": 0.67, "HISS": 0.53, "r²SCAN": -0.25}, "distance_between_the_minima_u½Å": {"HSE06": 2.16, "DD-r²SCAN": 2.19, "HISS": 2.38, "r²SCAN": 1.93}, "longest_move_of_an_atom_Å": {"HSE06": 0.08, "DD-r²SCAN": 0.09, "HISS": 0.12, "r²SCAN": 0.06}, "part_of_each_relaxation_energy_from_ions_beyond_the_cell_eV": 0.26, "states": [{"charge": 3, "net_spin_μB": 1, "structure_in_HSE06": "One Tc lies on a 5-fold site of Ga, with 5 O at 1.74 to 2.11 Å.", "relaxation_is_a_rough_one_from_an_extended_curve_in": "r²SCAN", "relaxation_energy_eV": {"HSE06": 0.89, "DD-r²SCAN": 0.95, "HISS": 1.04, "r²SCAN": 0.69}, "phonon_energy_meV": {"HSE06": 35, "DD-r²SCAN": 36, "HISS": 35, "r²SCAN": 32}, "Huang_Rhys_factor": {"HSE06": 22.0, "DD-r²SCAN": 23.0, "HISS": 26.0, "r²SCAN": 17.0}}, {"charge": 2, "net_spin_μB": 2, "structure_in_HSE06": "One Tc lies on a 5-fold site of Ga, with 5 O at 1.78 to 2.10 Å.", "relaxation_energy_eV": {"HSE06": 0.98, "DD-r²SCAN": 1.05, "HISS": 1.12, "r²SCAN": 0.79}, "phonon_energy_meV": {"HSE06": 36, "DD-r²SCAN": 37, "HISS": 36, "r²SCAN": 34}, "Huang_Rhys_factor": {"HSE06": 24.0, "DD-r²SCAN": 25.0, "HISS": 28.0, "r²SCAN": 19.0}}], "electron_capture": {"reaction": "Tc_Ga(+3) + e⁻ → Tc_Ga(+2)", "centre": "attractive", "energy_released_eV": {"HSE06": 2.65, "DD-r²SCAN": 3.41, "HISS": 3.51, "r²SCAN": 2.04}, "barrier_rests_on_an_extended_curve_in": "r²SCAN", "Marcus's_barrier_eV": {"HSE06": 0.79, "DD-r²SCAN": 1.46, "HISS": 1.37, "r²SCAN": 0.57}, "emitted_light_eV": {"HSE06": 1.67, "DD-r²SCAN": 2.37, "HISS": 2.39, "r²SCAN": 1.25}, "its_width_at_0_K_eV": {"HSE06": 0.5, "DD-r²SCAN": 0.52, "HISS": 0.53, "r²SCAN": 0.46}, "doubts_on_the_cross_section": "The coupling is that of one of several orbitals of nearly the same energy, so the carrier's own may differ. An attractive centre often captures much faster through its hydrogen-like states.", "direct_multiphonon_cross_section_at_300_K_cm²": {"HSE06": 1.5e-21, "DD-r²SCAN": "under 1e-24", "HISS": "under 1e-24", "r²SCAN": 2.8e-19}, "in_HSE06": {"coupling_eV_per_u½Å": 0.0073, "coupling_taken_at": "Tc_Ga(+2)", "Sommerfeld_factor_at_300_K": 21.0, "coefficient_at_300_K_cm³_per_s": 3.5e-14, "cross_section_cm²": {"150 K": 1.3e-22, "450 K": 1.9e-20}, "its_activation_energy_near_300_K_eV": 0.14}}, "hole_capture": {"reaction": "Tc_Ga(+2) + h⁺ → Tc_Ga(+3)", "centre": "repulsive", "energy_released_eV": {"HSE06": 0.37, "DD-r²SCAN": 0.67, "HISS": 0.53, "r²SCAN": -0.25}, "barrier_on_the_curves_eV": {"HSE06": 0.08, "DD-r²SCAN": 0.02, "HISS": 0.07}, "Marcus's_barrier_eV": {"HSE06": 0.09, "DD-r²SCAN": 0.03, "HISS": 0.07, "r²SCAN": 0.33}, "absorbed_light_that_frees_the_carrier_eV": {"HSE06": 1.35, "DD-r²SCAN": 1.72, "HISS": 1.66, "r²SCAN": 0.54}, "doubts_on_the_cross_section": "A point charge overstates the repulsion of so heavy or weakly screened a carrier.", "direct_multiphonon_cross_section_at_300_K_cm²": {"HSE06": 1.2e-22, "DD-r²SCAN": 1.2e-21, "HISS": 2.5e-22, "r²SCAN": "under 1e-24"}, "its_range_among_the_hybrids_in_decades": 1.0, "in_HSE06": {"coupling_eV_per_u½Å": 0.011, "coupling_taken_at": "Tc_Ga(+3)", "Sommerfeld_factor_at_300_K": 1.3e-06, "coefficient_at_300_K_cm³_per_s": 9.4e-16, "cross_section_cm²": {"150 K": "under 1e-24", "450 K": 1.4e-21}, "its_activation_energy_near_300_K_eV": 0.17}}, "agreement_between_methods": {"the_level_lies": {"in the gap's lower half": "HSE06, DD-r²SCAN and HISS", "outside the gap": "r²SCAN"}, "the_lower_barrier_on_the_curves_is": {"the hole's": "HSE06, DD-r²SCAN, HISS and r²SCAN"}, "the_electron's_capture_is": {"inverted": "HSE06, DD-r²SCAN, HISS and r²SCAN"}, "the_hole's_capture_is": {"not inverted": "HSE06, DD-r²SCAN, HISS and r²SCAN"}, "range_of_λ_among_the_hybrids_as_percent_of_its_mean": 15}, "atoms_in_HSE06": {"orbital_that_takes_the_carrier": "By Löwdin's projections at x = 0.5 and one k-point, which can make like atoms differ, it has 54% on Tc1 (mostly d), 15% on O1 (mostly p), 9% on O4 (mostly p) and 5% on O3 (mostly p), and 1% on the half of the atoms that is furthest from the defect.", "bonds_and_near_distances_that_change_most_Å_from_+3_to_+2": ["In1–O4 2.387 → 2.257", "O1–Ga1 2.120 → 2.003", "Zn1–O1 2.223 → 2.116", "O4–Tc1 1.838 → 1.941", "O1–Tc1 1.742 → 1.834", "O4–In2 2.391 → 2.310"], "columns": "atom | place at x = 0, in Å from the defect's middle | move to x = 1, in Å | moments at x = 0 and 1, in μB | Bader charges likewise", "nearest_atoms": ["Tc1 | 0.00 0.00 0.00 | 0.01 0.03 -0.04 | 0.69 1.46 | 2.54 2.34", "O1 | 0.04 -1.74 -0.14 | 0.00 -0.06 -0.04 | -0.02 0.10 | -1.01 -1.15", "O2 | 1.49 0.93 -0.12 | 0.06 -0.01 0.00 | 0.11 0.11 | -1.02 -1.08", "O3 | -1.49 0.98 -0.19 | -0.06 0.00 0.00 | 0.08 0.10 | -1.07 -1.15", "O4 | -0.03 0.05 1.84 | 0.00 -0.03 0.06 | 0.07 0.10 | -1.12 -1.22", "O5 | 0.07 0.06 -2.11 | 0.00 0.01 -0.03 | 0.01 0.02 | -1.29 -1.29", "Ga1 | 1.80 -2.92 -0.02 | -0.07 0.05 -0.01 | 0.00 0.00 | 1.99 2.00", "Zn1 | -1.81 -2.95 0.05 | 0.07 0.05 -0.01 | 0.00 0.00 | 1.36 1.36", "In1 | -0.01 -1.95 3.15 | 0.00 0.04 -0.07 | 0.00 0.01 | 1.99 1.99", "In2 | 1.73 1.04 3.11 | -0.04 -0.03 -0.04 | 0.01 0.01 | 1.99 1.99"]}, "curves_in_HSE06": {"columns": "x | Q in u½Å | the cell's energy in eV above its own minimum, of Tc_Ga(+3) | of Tc_Ga(+2). Brackets mark a point that the curve leaves out, as one charge's electrons are changing their state there or before it, and a dash one that wasn't obtained.", "points": ["-1.83 | -3.96 | 2.618 | –", "-1.37 | -2.96 | 1.415 | (4.034)", "-0.92 | -1.99 | 0.613 | 2.717", "-0.46 | -0.99 | 0.149 | 1.555", "0.00 | 0.00 | 0.000 | 0.721", "0.25 | 0.54 | 0.041 | 0.403", "0.50 | 1.08 | 0.163 | 0.179", "0.75 | 1.62 | 0.360 | 0.044", "1.00 | 2.16 | 0.626 | 0.000", "1.44 | 3.11 | (1.094) | 0.139", "1.92 | 4.15 | – | 0.600", "2.41 | 5.20 | – | 1.402", "2.92 | 6.29 | – | 2.605"]}, "host_crystal": {"primitive_cell_Å": ["6.6346 0.0248 0.0275", "-1.6479 2.8543 0.0000", "1.6985 0.9806 8.6074"], "supercell_matrix": [[-2, -3, 1], [0, 3, -1], [-1, -3, -1]], "nearest_image_Å": 13.2, "means_over_directions_in_r²SCAN": {"optical_permittivity": 4.05, "static_permittivity": 11.9, "mean_longitudinal_optical_phonon_meV": 70}, "masses_of_one_band_and_valley_in_HSE06": {"electron": {"density_of_states": 0.25, "harmonic_mean": 0.25}, "hole": {"density_of_states": 2.1, "harmonic_mean": 1.7}}}, "notes_on_the_results": {"notes_with_values_in_HSE06_unless_they_name_another_method": ["In r²SCAN the level lies outside the gap, so one of the two charges would give up its carrier to a band."]}, "run_times": ["HSE06 relaxation and search for lower electronic states in our DFT code, 2 runs (168 atoms): 26 to 57 s each on one H200.", "HSE06 relaxation and search for lower electronic states in our DFT code (168 atoms): 29 s on one H100.", "HSE06 in our DFT code: both charges' relaxations, the points of both curves, and the searches for lower electronic states (168 atoms): 249 s on one H200.", "HSE06 relaxation of the perfect supercell, and band edges in the primitive cell, in our DFT code (168 atoms): 20 s on one H200.", "HSE06 electron–phonon couplings with the band edges in our DFT code (168 atoms): 186 s on one H200.", "DD-r²SCAN in our DFT code: both charges' relaxations, the points of both curves, and the searches for lower electronic states (168 atoms): 426 s on one H200.", "DD-r²SCAN relaxation of the perfect supercell, and band edges in the primitive cell, in our DFT code (168 atoms): 27 s on one H200.", "HISS in our DFT code: both charges' relaxations, the points of both curves, and the searches for lower electronic states (168 atoms): 428 s on one H200.", "HISS relaxation of the perfect supercell, and band edges in the primitive cell, in our DFT code (168 atoms): 41 s on one H200.", "r²SCAN in our DFT code: both charges' relaxations, the points of both curves, and the searches for lower electronic states (168 atoms): 1,010 s on 32 vCPUs (Intel Xeon).", "r²SCAN relaxation of the perfect supercell, and band edges in the primitive cell, in our DFT code (168 atoms): 18 s on 32 vCPUs (AMD EPYC)."]}